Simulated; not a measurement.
{"material": "amorphous Hf₀.₉Sc₀.₁O₁.₉₅ on InSb", "family": "amorphous insulators on silicon, germanium and other cubic channels", "design": {"channel": "InSb", "host": "Hf", "guest": "Sc", "share": 0.1, "nitrogen": 0}, "what": "one periodic stack of amorphous Hf₀.₉Sc₀.₁O₁.₉₅ and InSb(001), with two interfaces", "formula": "Hf54In48Sc6O129Sb40", "method": "A stack is periodic, with two abrupt interfaces on InSb(001), and has no native oxide, interlayer, hydrogen or fixed charge. Both of the channel's faces end in In. The insulator has just enough extra anions to take the electrons of the faces' cut bonds. The insulator was melted and quenched between the faces by the learned potential PET-MAD, with every mass set to 25 u, under restraints that keep the channel whole, its back bonds free of anions, the anions apart and the film unpolarised. Then r²SCAN relaxed it for up to about eight steps at one k-point, with the channel's inner planes held, and lined up the two sides by the potentials at their atoms. The insulator's edges are medians over 6 cells of the glass alone, which PET-MAD quenched and r²SCAN relaxed. They are from PBE0 with 1/ε∞ of exact exchange, in one snapshot of PET-MAD's zero-point and 300 K vibrations. The channel's edges are HSE06's at r²SCAN's lattice, with the valence edge raised as spin–orbit coupling raises r²SCAN's. The code is our DFT code, but for the channel's lattice and spin–orbit shift and the glass's ε∞, which are VASP's.", "check_against_measurements": {"summary": "This method failed its check, against internal photoemission from one group on 12 channels and photoemission from seven groups on silicon. Between channels, a change in the insulator's conduction edge over the channel's valence edge was 0.68 eV off (root mean square), where 0.5 was allowed and predicting no change gives 0.70. A change of insulator was 0.69 eV off for electrons, against 0.64, and 0.87 for holes, against 0.92. Without silica, both were about twice as far off as predicting no change. Against internal photoemission, the conduction edges of insulators other than silica lay 0.5 eV too low on silicon, on average, and 0.5 eV too high on germanium. Barriers for holes were 0.7 eV too high on average, and Al₂O₃'s and HfO₂'s on silicon 0.9 to 2.3 eV too high. Nine of the alloy channels weren't compared, SiGe among them. The channel's gap, which the barrier for electrons subtracts, is unchecked, as are the density, the permittivity and the bonds.", "properties": {}}, "caveats": ["The potential feels no long-range field, and it sets where the ions near the interface end up, and so the interface's dipole. Melting eight pairs again in r²SCAN moved their mean barriers by up to 0.7 eV, and the standard errors leave that out.", "A stack has a gap if r²SCAN gives it over 0.3 eV at its one k-point. The others are averaged in, and the mean is unsound if they are the majority.", "By our own rule, a cell is partly crystallised if its cations' strongest Bragg peak is over half a perfect crystal's. Glassy ones have 0.15 to 0.4 of it, and some lie between.", "The hybrid's gaps of these glasses can miss those of real films by about 2 eV either way. Silica's is 9.9 eV against a measured 8.9 (Afanas'ev and Stesmans, 2000)."], "caution": "Some of these results are doubtful; see the notes after them.", "this_stack": {"electron_barrier_ev": 3.292, "hole_barrier_ev": 2.755, "r2scan_gap_at_one_k_point_ev": 1.009}, "mean_of_all_stacks": {"electron_barrier_ev": 3.158, "hole_barrier_ev": 2.886, "percent_with_a_gap": 100.0}, "partly_crystallised": false, "strongest_bragg_peak_of_the_cations": 0.171, "mean_atom_of_the_channel_faces": {"bonds_to_insulator_anions": 2.312, "bonds_to_insulator_cations": 0.25, "bonds_along_the_face": 0.0, "share_with_under_four_bonds": 0.062}, "largest_force_left_ev_angstrom": 0.07, "quench_ps": 13.8, "structure_from_learned_potential": {"lattice_angstrom": [[13.113, 0.0, 0.0], [0.0, 13.113, 0.0], [0.0, 0.0, 33.554]], "sites_fractional": [["In", 0.9842, 0.964, 0.4762], ["In", 0.2515, 0.2634, 0.4886], ["In", 0.0034, 0.5468, 0.4917], ["In", 0.2673, 0.6969, 0.4997], ["In", 0.4513, 0.0156, 0.5001], ["In", 0.7533, 0.2454, 0.49], ["In", 0.4878, 0.4793, 0.4943], ["In", 0.7627, 0.7702, 0.4732], ["Sb", 0.1162, 0.3907, 0.4444], ["Sb", 0.3655, 0.1318, 0.4378], ["Sb", 0.1472, 0.8569, 0.4428], ["Sb", 0.3867, 0.6142, 0.4393], ["Sb", 0.6264, 0.3725, 0.4434], ["Sb", 0.8728, 0.1214, 0.4366], ["Sb", 0.6035, 0.8926, 0.4466], ["Sb", 0.8769, 0.6289, 0.4315], ["In", 0.0046, 0.2575, 0.3927], ["In", 0.2448, 0.9954, 0.391], ["In", 0.0116, 0.7587, 0.3895], ["In", 0.2458, 0.4999, 0.3923], ["In", 0.5039, 0.2508, 0.3914], ["In", 0.739, 0.9946, 0.3913], ["In", 0.5033, 0.7562, 0.3924], ["In", 0.7464, 0.4938, 0.3903], ["Sb", 0.125, 0.125, 0.3419], ["Sb", 0.375, 0.375, 0.3419], ["Sb", 0.125, 0.625, 0.3419], ["Sb", 0.375, 0.875, 0.3419], ["Sb", 0.625, 0.125, 0.3419], ["Sb", 0.875, 0.375, 0.3419], ["Sb", 0.625, 0.625, 0.3419], ["Sb", 0.875, 0.875, 0.3419], ["In", 0.0, 0.0, 0.2931], ["In", 0.25, 0.25, 0.2931], ["In", 0.0, 0.5, 0.2931], ["In", 0.25, 0.75, 0.2931], ["In", 0.5, 0.0, 0.2931], ["In", 0.75, 0.25, 0.2931], ["In", 0.5, 0.5, 0.2931], ["In", 0.75, 0.75, 0.2931], ["Sb", 0.125, 0.375, 0.2443], ["Sb", 0.375, 0.125, 0.2443], ["Sb", 0.125, 0.875, 0.2443], ["Sb", 0.375, 0.625, 0.2443], ["Sb", 0.625, 0.375, 0.2443], ["Sb", 0.875, 0.125, 0.2443], ["Sb", 0.625, 0.875, 0.2443], ["Sb", 0.875, 0.625, 0.2443], ["In", 0.0, 0.25, 0.1954], ["In", 0.25, 0.0, 0.1954], ["In", 0.0, 0.75, 0.1954], ["In", 0.25, 0.5, 0.1954], ["In", 0.5, 0.25, 0.1954], ["In", 0.75, 0.0, 0.1954], ["In", 0.5, 0.75, 0.1954], ["In", 0.75, 0.5, 0.1954], ["Sb", 0.125, 0.125, 0.1465], ["Sb", 0.375, 0.375, 0.1465], ["Sb", 0.125, 0.625, 0.1465], ["Sb", 0.375, 0.875, 0.1465], ["Sb", 0.625, 0.125, 0.1465], ["Sb", 0.875, 0.375, 0.1465], ["Sb", 0.625, 0.625, 0.1465], ["Sb", 0.875, 0.875, 0.1465], ["In", 0.0029, 0.9987, 0.0957], ["In", 0.2488, 0.2555, 0.098], ["In", 0.9935, 0.5062, 0.0972], ["In", 0.2496, 0.751, 0.0945], ["In", 0.4941, 0.0051, 0.1004], ["In", 0.749, 0.2589, 0.0933], ["In", 0.5092, 0.4896, 0.0974], ["In", 0.7562, 0.7437, 0.1005], ["Sb", 0.135, 0.3935, 0.048], ["Sb", 0.3903, 0.1419, 0.0525], ["Sb", 0.1252, 0.8811, 0.0412], ["Sb", 0.3911, 0.6247, 0.052], ["Sb", 0.6181, 0.3726, 0.0391], ["Sb", 0.8839, 0.1299, 0.0445], ["Sb", 0.6308, 0.8799, 0.0596], ["Sb", 0.866, 0.6278, 0.0465], ["In", 0.0655, 0.2225, 0.0067], ["In", 0.2646, 0.026, 0.0034], ["In", 0.9483, 0.7907, 0.001], ["In", 0.2868, 0.4924, 0.9983], ["In", 0.5325, 0.1968, 0.9881], ["In", 0.7284, 0.0057, 0.0052], ["In", 0.5316, 0.7512, 0.0072], ["In", 0.7091, 0.5406, 0.9955], ["O", 0.6527, 0.2406, 0.9459], ["Hf", 0.4876, 0.964, 0.9382], ["Hf", 0.3133, 0.1206, 0.7591], ["O", 0.7129, 0.2015, 0.5489], ["O", 0.9231, 0.0567, 0.8005], ["O", 0.6334, 0.0649, 0.7474], ["O", 0.7883, 0.1052, 0.6892], ["Hf", 0.3679, 0.0999, 0.585], ["O", 0.0947, 0.7628, 0.683], ["Hf", 0.1463, 0.1214, 0.6692], ["Sc", 0.6098, 0.4719, 0.5791], ["O", 0.9982, 0.3977, 0.8658], ["O", 0.0811, 0.627, 0.815], ["O", 0.801, 0.687, 0.7937], ["O", 0.2859, 0.5793, 0.6669], ["Hf", 0.2917, 0.3639, 0.821], ["Sc", 0.6549, 0.0703, 0.5697], ["Hf", 0.193, 0.0996, 0.8458], ["O", 0.8868, 0.8511, 0.5001], ["O", 0.4359, 0.9179, 0.8826], ["O", 0.4497, 0.5403, 0.7252], ["O", 0.6288, 0.5115, 0.7984], ["O", 0.2522, 0.3843, 0.7543], ["O", 0.4169, 0.871, 0.8004], ["O", 0.899, 0.2484, 0.8282], ["O", 0.0886, 0.9972, 0.8586], ["O", 0.3554, 0.6982, 0.5546], ["O", 0.4882, 0.6818, 0.6484], ["Hf", 0.7665, 0.3118, 0.8264], ["O", 0.2869, 0.1023, 0.6982], ["O", 0.249, 0.1455, 0.623], ["O", 0.4937, 0.2101, 0.8452], ["Hf", 0.3134, 0.9491, 0.6831], ["Sc", 0.1204, 0.3325, 0.7264], ["O", 0.2534, 0.8449, 0.632], ["Hf", 0.7955, 0.6286, 0.5676], ["O", 0.3196, 0.105, 0.8788], ["Hf", 0.3244, 0.843, 0.5756], ["Hf", 0.0325, 0.8709, 0.7202], ["O", 0.3476, 0.3941, 0.509], ["O", 0.0241, 0.3587, 0.7757], ["O", 0.6236, 0.6621, 0.9688], ["O", 0.6652, 0.6194, 0.6046], ["O", 0.1099, 0.1839, 0.7399], ["Hf", 0.4252, 0.7748, 0.8504], ["O", 0.8314, 0.4384, 0.7963], ["O", 0.0788, 0.023, 0.6219], ["Hf", 0.7512, 0.7804, 0.7412], ["O", 0.8242, 0.8774, 0.9824], ["Sc", 0.7842, 0.3151, 0.5796], ["O", 0.2777, 0.3623, 0.9554], ["O", 0.5708, 0.0397, 0.984], ["Hf", 0.8021, 0.8557, 0.6483], ["O", 0.5475, 0.5788, 0.5367], ["O", 0.1398, 0.1946, 0.9009], ["Hf", 0.7592, 0.5615, 0.8318], ["O", 0.8807, 0.2957, 0.5247], ["O", 0.7776, 0.9531, 0.8651], ["Hf", 0.8767, 0.454, 0.7393], ["Hf", 0.9665, 0.7128, 0.7902], ["Hf", 0.5593, 0.2065, 0.7555], ["O", 0.7859, 0.7494, 0.904], ["O", 0.009, 0.4907, 0.9425], ["O", 0.5374, 0.0835, 0.9023], ["O", 0.5193, 0.952, 0.6953], ["O", 0.3564, 0.9637, 0.7406], ["O", 0.8409, 0.9875, 0.6095], ["O", 0.2219, 0.6453, 0.9741], ["Hf", 0.6235, 0.3497, 0.674], ["O", 0.7187, 0.9573, 0.5421], ["O", 0.996, 0.1587, 0.6672], ["O", 0.2751, 0.7404, 0.815], ["O", 0.4085, 0.2407, 0.7406], ["O", 0.4236, 0.8192, 0.9662], ["O", 0.5983, 0.7919, 0.8552], ["O", 0.8673, 0.1965, 0.746], ["O", 0.439, 0.2442, 0.9383], ["O", 0.9523, 0.8101, 0.8363], ["O", 0.297, 0.727, 0.8881], ["Hf", 0.8858, 0.457, 0.9095], ["O", 0.7938, 0.9064, 0.7803], ["O", 0.9413, 0.0359, 0.5366], ["Hf", 0.8534, 0.9042, 0.5558], ["O", 0.6673, 0.262, 0.7879], ["O", 0.6551, 0.3497, 0.616], ["O", 0.475, 0.8241, 0.5864], ["O", 0.1968, 0.8052, 0.5418], ["O", 0.7666, 0.4277, 0.8661], ["O", 0.4303, 0.4096, 0.7988], ["O", 0.5797, 0.9924, 0.8201], ["Hf", 0.9417, 0.7389, 0.8913], ["Hf", 0.0266, 0.475, 0.8151], ["O", 0.1304, 0.6244, 0.514], ["Hf", 0.9914, 0.1909, 0.7815], ["O", 0.6263, 0.8671, 0.932], ["O", 0.9525, 0.8752, 0.6621], ["O", 0.4694, 0.6522, 0.8205], ["O", 0.5886, 0.2004, 0.6927], ["O", 0.5091, 0.0731, 0.5538], ["Hf", 0.8709, 0.2422, 0.6864], ["Hf", 0.6829, 0.8885, 0.8249], ["O", 0.9328, 0.8889, 0.9071], ["O", 0.9888, 0.7108, 0.9495], ["O", 0.2403, 0.0085, 0.7976], ["O", 0.62, 0.0276, 0.6272], ["O", 0.1097, 0.824, 0.7685], ["Hf", 0.3473, 0.4421, 0.9098], ["O", 0.7855, 0.5049, 0.9459], ["O", 0.1552, 0.9611, 0.6873], ["O", 0.0089, 0.8468, 0.5776], ["Sc", 0.5273, 0.9041, 0.6329], ["O", 0.7685, 0.0508, 0.9454], ["O", 0.3318, 0.2039, 0.5411], ["O", 0.4786, 0.6925, 0.9034], ["Hf", 0.9867, 0.1828, 0.5257], ["O", 0.7858, 0.7268, 0.6812], ["O", 0.6491, 0.8187, 0.6412], ["Hf", 0.5487, 0.2597, 0.8955], ["O", 0.7372, 0.6834, 0.522], ["O", 0.9185, 0.7814, 0.7401], ["O", 0.5013, 0.4104, 0.8875], ["O", 0.0183, 0.2003, 0.5805], ["O", 0.7523, 0.9203, 0.7038], ["Hf", 0.8299, 0.0322, 0.7466], ["O", 0.8897, 0.2971, 0.9211], ["O", 0.5641, 0.3721, 0.7332], ["Hf", 0.6079, 0.5347, 0.7391], ["Hf", 0.6431, 0.6722, 0.6611], ["Hf", 0.397, 0.3369, 0.5612], ["O", 0.9636, 0.0027, 0.7269], ["O", 0.8943, 0.5899, 0.8643], ["O", 0.6199, 0.8409, 0.7686], ["O", 0.6429, 0.5913, 0.8688], ["Hf", 0.2825, 0.2043, 0.9289], ["Hf", 0.431, 0.5399, 0.6615], ["O", 0.9489, 0.6202, 0.55], ["O", 0.1811, 0.2792, 0.675], ["O", 0.7573, 0.5317, 0.7265], ["Hf", 0.0755, 0.7143, 0.5599], ["O", 0.0909, 0.6783, 0.8868], ["Hf", 0.9409, 0.9804, 0.8547], ["O", 0.8205, 0.7793, 0.5935], ["O", 0.1757, 0.4646, 0.8253], ["O", 0.3943, 0.5465, 0.9521], ["Hf", 0.6449, 0.0558, 0.6857], ["Hf", 0.9451, 0.1042, 0.6147], ["O", 0.8437, 0.2282, 0.6244], ["Hf", 0.2659, 0.8556, 0.7758], ["Hf", 0.104, 0.6036, 0.9388], ["Hf", 0.4616, 0.0613, 0.8516], ["O", 0.4309, 0.2285, 0.6089], ["O", 0.2725, 0.2114, 0.8056], ["O", 0.4544, 0.0919, 0.7823], ["O", 0.5377, 0.3721, 0.5431], ["O", 0.1899, 0.1582, 0.9783], ["O", 0.0837, 0.1993, 0.829], ["O", 0.7678, 0.4714, 0.566], ["O", 0.9637, 0.5615, 0.7633], ["O", 0.6263, 0.6828, 0.7229], ["O", 0.7001, 0.2261, 0.8714], ["Hf", 0.6301, 0.7122, 0.9086], ["O", 0.2889, 0.8039, 0.7115], ["O", 0.4671, 0.5094, 0.6044], ["Hf", 0.2276, 0.7148, 0.6666], ["O", 0.3487, 0.5141, 0.8538], ["O", 0.3579, 0.0469, 0.9538], ["O", 0.1145, 0.1867, 0.4989], ["O", 0.3875, 0.9842, 0.6294], ["Hf", 0.355, 0.694, 0.9408], ["O", 0.4103, 0.381, 0.6755], ["O", 0.7618, 0.3474, 0.6945], ["Hf", 0.5073, 0.5195, 0.8392], ["Hf", 0.513, 0.9492, 0.761], ["Hf", 0.7802, 0.1859, 0.9188], ["Sc", 0.4904, 0.6621, 0.5797], ["Hf", 0.7803, 0.9033, 0.9245], ["Hf", 0.003, 0.2418, 0.8787], ["Hf", 0.2121, 0.6225, 0.8512], ["O", 0.2994, 0.3159, 0.8785], ["Hf", 0.4003, 0.3966, 0.7384], ["O", 0.2159, 0.5348, 0.9052], ["O", 0.3368, 0.9738, 0.5454], ["O", 0.2911, 0.3778, 0.6011], ["O", 0.1306, 0.704, 0.6131], ["O", 0.598, 0.5096, 0.6739], ["O", 0.9661, 0.3635, 0.702], ["Hf", 0.313, 0.2868, 0.6442], ["O", 0.9129, 0.115, 0.888], ["Hf", 0.0786, 0.8699, 0.6304]]}, "structure_after_r2scan": {"lattice_angstrom": [[13.113, 0.0, 0.0], [0.0, 13.113, 0.0], [0.0, 0.0, 33.554]], "sites_fractional": [["In", 0.9866, 0.9639, 0.478], ["In", 0.2525, 0.262, 0.4896], ["In", 0.001, 0.5418, 0.4914], ["In", 0.2637, 0.696, 0.499], ["In", 0.4579, 0.0088, 0.4979], ["In", 0.7574, 0.246, 0.4896], ["In", 0.489, 0.47, 0.4933], ["In", 0.7619, 0.7699, 0.4736], ["Sb", 0.1171, 0.3902, 0.4451], ["Sb", 0.368, 0.1325, 0.4385], ["Sb", 0.1492, 0.8595, 0.4436], ["Sb", 0.3866, 0.6112, 0.44], ["Sb", 0.6303, 0.3709, 0.4422], ["Sb", 0.8743, 0.118, 0.4374], ["Sb", 0.6024, 0.8887, 0.4458], ["Sb", 0.8782, 0.6303, 0.4315], ["In", 0.0052, 0.2566, 0.3932], ["In", 0.2474, 0.9986, 0.3913], ["In", 0.0135, 0.7602, 0.3899], ["In", 0.246, 0.5004, 0.3922], ["In", 0.5038, 0.2498, 0.3914], ["In", 0.739, 0.9941, 0.3914], ["In", 0.4994, 0.7521, 0.3923], ["In", 0.7479, 0.4958, 0.39], ["Sb", 0.125, 0.125, 0.3419], ["Sb", 0.375, 0.375, 0.3419], ["Sb", 0.125, 0.625, 0.3419], ["Sb", 0.375, 0.875, 0.3419], ["Sb", 0.625, 0.125, 0.3419], ["Sb", 0.875, 0.375, 0.3419], ["Sb", 0.625, 0.625, 0.3419], ["Sb", 0.875, 0.875, 0.3419], ["In", 0.0, 0.0, 0.2931], ["In", 0.25, 0.25, 0.2931], ["In", 0.0, 0.5, 0.2931], ["In", 0.25, 0.75, 0.2931], ["In", 0.5, 0.0, 0.2931], ["In", 0.75, 0.25, 0.2931], ["In", 0.5, 0.5, 0.2931], ["In", 0.75, 0.75, 0.2931], ["Sb", 0.125, 0.375, 0.2443], ["Sb", 0.375, 0.125, 0.2443], ["Sb", 0.125, 0.875, 0.2443], ["Sb", 0.375, 0.625, 0.2443], ["Sb", 0.625, 0.375, 0.2443], ["Sb", 0.875, 0.125, 0.2443], ["Sb", 0.625, 0.875, 0.2443], ["Sb", 0.875, 0.625, 0.2443], ["In", 0.0, 0.25, 0.1954], ["In", 0.25, 0.0, 0.1954], ["In", 0.0, 0.75, 0.1954], ["In", 0.25, 0.5, 0.1954], ["In", 0.5, 0.25, 0.1954], ["In", 0.75, 0.0, 0.1954], ["In", 0.5, 0.75, 0.1954], ["In", 0.75, 0.5, 0.1954], ["Sb", 0.125, 0.125, 0.1465], ["Sb", 0.375, 0.375, 0.1465], ["Sb", 0.125, 0.625, 0.1465], ["Sb", 0.375, 0.875, 0.1465], ["Sb", 0.625, 0.125, 0.1465], ["Sb", 0.875, 0.375, 0.1465], ["Sb", 0.625, 0.625, 0.1465], ["Sb", 0.875, 0.875, 0.1465], ["In", 0.0024, 0.9973, 0.0949], ["In", 0.2499, 0.2539, 0.0981], ["In", 0.9953, 0.5029, 0.0965], ["In", 0.2493, 0.7487, 0.0946], ["In", 0.4967, 0.0019, 0.1004], ["In", 0.7503, 0.2571, 0.0926], ["In", 0.51, 0.4877, 0.0975], ["In", 0.7582, 0.7409, 0.1003], ["Sb", 0.1307, 0.3831, 0.0468], ["Sb", 0.3852, 0.1327, 0.0522], ["Sb", 0.1196, 0.8718, 0.0406], ["Sb", 0.3851, 0.6163, 0.0516], ["Sb", 0.6104, 0.3617, 0.0396], ["Sb", 0.8774, 0.1219, 0.0424], ["Sb", 0.6235, 0.867, 0.0586], ["Sb", 0.8616, 0.6179, 0.0457], ["In", 0.0607, 0.2104, 0.0054], ["In", 0.2598, 0.0122, 0.0037], ["In", 0.9442, 0.778, 0.9994], ["In", 0.2788, 0.4828, 0.9976], ["In", 0.5231, 0.1764, 0.9872], ["In", 0.7235, 0.9898, 0.0042], ["In", 0.5263, 0.7359, 0.0057], ["In", 0.7026, 0.5266, 0.9959], ["O", 0.6437, 0.2207, 0.9466], ["Hf", 0.482, 0.9459, 0.9374], ["Hf", 0.2982, 0.1085, 0.7578], ["O", 0.7165, 0.1959, 0.5472], ["O", 0.9193, 0.039, 0.7987], ["O", 0.6158, 0.0481, 0.745], ["O", 0.7781, 0.0936, 0.6892], ["Hf", 0.3681, 0.096, 0.5812], ["O", 0.0965, 0.7423, 0.6857], ["Hf", 0.1439, 0.0986, 0.6636], ["Sc", 0.6109, 0.4599, 0.5784], ["O", 0.9834, 0.3806, 0.8657], ["O", 0.0756, 0.6131, 0.8101], ["O", 0.7737, 0.6727, 0.7907], ["O", 0.2815, 0.5643, 0.6641], ["Hf", 0.2806, 0.3496, 0.8196], ["Sc", 0.6557, 0.0666, 0.569], ["Hf", 0.1863, 0.0834, 0.8458], ["O", 0.8867, 0.852, 0.5002], ["O", 0.4279, 0.9019, 0.8816], ["O", 0.4413, 0.5242, 0.7224], ["O", 0.6152, 0.4931, 0.7961], ["O", 0.2428, 0.371, 0.7538], ["O", 0.4117, 0.8586, 0.8007], ["O", 0.8876, 0.2296, 0.8271], ["O", 0.079, 0.9837, 0.8591], ["O", 0.3512, 0.6914, 0.5532], ["O", 0.4823, 0.6601, 0.6436], ["Hf", 0.7558, 0.2922, 0.8253], ["O", 0.2821, 0.0845, 0.6948], ["O", 0.2457, 0.1317, 0.6187], ["O", 0.4808, 0.1956, 0.8458], ["Hf", 0.3199, 0.9346, 0.681], ["Sc", 0.1136, 0.3136, 0.7257], ["O", 0.2598, 0.827, 0.6321], ["Hf", 0.7939, 0.6193, 0.566], ["O", 0.3088, 0.0919, 0.8806], ["Hf", 0.326, 0.8399, 0.5747], ["Hf", 0.0242, 0.846, 0.721], ["O", 0.3482, 0.3938, 0.5106], ["O", 0.0144, 0.3414, 0.7759], ["O", 0.6169, 0.6451, 0.9677], ["O", 0.6648, 0.6053, 0.6037], ["O", 0.1141, 0.1669, 0.7444], ["Hf", 0.4157, 0.7589, 0.8493], ["O", 0.8085, 0.4138, 0.7921], ["O", 0.0759, 0.0076, 0.6174], ["Hf", 0.7393, 0.766, 0.7398], ["O", 0.8179, 0.8609, 0.981], ["Sc", 0.7863, 0.3069, 0.5793], ["O", 0.2678, 0.3501, 0.9541], ["O", 0.566, 0.0211, 0.9831], ["Hf", 0.7985, 0.8413, 0.6478], ["O", 0.5469, 0.5684, 0.5365], ["O", 0.1256, 0.1844, 0.9032], ["Hf", 0.7453, 0.5413, 0.8278], ["O", 0.8843, 0.2948, 0.5244], ["O", 0.7679, 0.934, 0.8638], ["Hf", 0.8632, 0.4306, 0.7369], ["Hf", 0.9401, 0.6825, 0.7938], ["Hf", 0.5472, 0.1911, 0.7538], ["O", 0.7797, 0.7267, 0.9026], ["O", 0.9964, 0.4789, 0.9409], ["O", 0.5286, 0.0672, 0.9012], ["O", 0.4982, 0.9384, 0.6906], ["O", 0.3464, 0.954, 0.7404], ["O", 0.8388, 0.9735, 0.6113], ["O", 0.2123, 0.6305, 0.9725], ["Hf", 0.6224, 0.3336, 0.6732], ["O", 0.7171, 0.9505, 0.5428], ["O", 0.9934, 0.1375, 0.6648], ["O", 0.2705, 0.7243, 0.8136], ["O", 0.3961, 0.2258, 0.739], ["O", 0.4188, 0.8004, 0.9648], ["O", 0.5908, 0.7758, 0.8547], ["O", 0.8691, 0.1777, 0.7437], ["O", 0.4283, 0.2266, 0.9382], ["O", 0.9426, 0.7983, 0.8346], ["O", 0.287, 0.7127, 0.8871], ["Hf", 0.8743, 0.4261, 0.912], ["O", 0.7832, 0.8928, 0.7787], ["O", 0.9368, 0.0381, 0.5427], ["Hf", 0.8512, 0.8963, 0.557], ["O", 0.6574, 0.2375, 0.7873], ["O", 0.658, 0.3376, 0.6156], ["O", 0.4769, 0.8123, 0.5829], ["O", 0.195, 0.8014, 0.5431], ["O", 0.7676, 0.4149, 0.8646], ["O", 0.4201, 0.3942, 0.7975], ["O", 0.5707, 0.9787, 0.8193], ["Hf", 0.9336, 0.7258, 0.8893], ["Hf", 0.015, 0.4602, 0.8148], ["O", 0.1266, 0.624, 0.5116], ["Hf", 0.987, 0.1757, 0.7818], ["O", 0.6196, 0.8451, 0.9316], ["O", 0.9505, 0.8498, 0.6611], ["O", 0.4626, 0.6374, 0.819], ["O", 0.5815, 0.1863, 0.6909], ["O", 0.5118, 0.0697, 0.5515], ["Hf", 0.8711, 0.2222, 0.6838], ["Hf", 0.6721, 0.8731, 0.823], ["O", 0.9244, 0.8724, 0.9059], ["O", 0.9834, 0.6992, 0.9476], ["O", 0.2396, 0.9966, 0.7997], ["O", 0.6173, 0.0184, 0.6256], ["O", 0.1147, 0.8317, 0.7667], ["Hf", 0.3373, 0.4304, 0.9082], ["O", 0.7731, 0.4846, 0.9456], ["O", 0.1523, 0.9426, 0.6819], ["O", 0.0043, 0.8383, 0.5768], ["Sc", 0.5257, 0.8955, 0.6286], ["O", 0.7585, 0.0299, 0.9437], ["O", 0.332, 0.2038, 0.5406], ["O", 0.4698, 0.6725, 0.9018], ["Hf", 0.9891, 0.182, 0.5264], ["O", 0.7785, 0.7124, 0.6806], ["O", 0.6427, 0.805, 0.6404], ["Hf", 0.5376, 0.2431, 0.8955], ["O", 0.7375, 0.6738, 0.5201], ["O", 0.9112, 0.76, 0.743], ["O", 0.4901, 0.3949, 0.8866], ["O", 0.0216, 0.2001, 0.5809], ["O", 0.7436, 0.9078, 0.7017], ["Hf", 0.8268, 0.0161, 0.7448], ["O", 0.8798, 0.275, 0.9243], ["O", 0.5557, 0.3558, 0.7316], ["Hf", 0.5976, 0.5199, 0.7369], ["Hf", 0.6363, 0.6582, 0.6591], ["Hf", 0.3984, 0.3406, 0.5636], ["O", 0.9548, 0.9793, 0.7236], ["O", 0.8932, 0.5877, 0.8466], ["O", 0.6083, 0.8283, 0.7663], ["O", 0.6347, 0.5719, 0.8668], ["Hf", 0.2695, 0.1991, 0.9282], ["Hf", 0.4238, 0.5195, 0.6585], ["O", 0.9471, 0.6119, 0.5491], ["O", 0.1731, 0.2577, 0.6747], ["O", 0.7468, 0.5134, 0.7238], ["Hf", 0.0728, 0.7092, 0.5595], ["O", 0.0785, 0.6588, 0.8837], ["Hf", 0.9328, 0.9623, 0.8526], ["O", 0.8149, 0.7687, 0.5923], ["O", 0.1633, 0.449, 0.8256], ["O", 0.3849, 0.5313, 0.9516], ["Hf", 0.6378, 0.0422, 0.6845], ["Hf", 0.9453, 0.0911, 0.6092], ["O", 0.8416, 0.211, 0.6225], ["Hf", 0.2637, 0.8418, 0.7742], ["Hf", 0.095, 0.5893, 0.9367], ["Hf", 0.45, 0.0459, 0.8509], ["O", 0.4274, 0.2224, 0.6084], ["O", 0.264, 0.1981, 0.8061], ["O", 0.4427, 0.0804, 0.782], ["O", 0.5405, 0.3612, 0.5419], ["O", 0.1881, 0.1462, 0.979], ["O", 0.076, 0.1839, 0.8304], ["O", 0.767, 0.4614, 0.5646], ["O", 0.9459, 0.5381, 0.7638], ["O", 0.6159, 0.6675, 0.7207], ["O", 0.6898, 0.2146, 0.8719], ["Hf", 0.6217, 0.6926, 0.9069], ["O", 0.2935, 0.7898, 0.711], ["O", 0.4582, 0.4805, 0.6009], ["Hf", 0.2286, 0.7018, 0.6669], ["O", 0.3384, 0.5005, 0.8519], ["O", 0.3554, 0.0175, 0.9558], ["O", 0.1152, 0.1811, 0.4985], ["O", 0.3823, 0.9695, 0.6227], ["Hf", 0.3467, 0.6794, 0.9393], ["O", 0.3967, 0.3656, 0.6747], ["O", 0.7599, 0.3279, 0.6943], ["Hf", 0.496, 0.5039, 0.8376], ["Hf", 0.5013, 0.9377, 0.7605], ["Hf", 0.7688, 0.1653, 0.9184], ["Sc", 0.4838, 0.652, 0.5776], ["Hf", 0.7714, 0.8834, 0.9231], ["Hf", 0.9923, 0.2236, 0.8785], ["Hf", 0.2018, 0.6084, 0.8482], ["O", 0.287, 0.304, 0.8778], ["Hf", 0.3905, 0.3817, 0.737], ["O", 0.2071, 0.5217, 0.9037], ["O", 0.3418, 0.9666, 0.5414], ["O", 0.2786, 0.3659, 0.6011], ["O", 0.1246, 0.6989, 0.6131], ["O", 0.5902, 0.4918, 0.6718], ["O", 0.9625, 0.344, 0.7008], ["Hf", 0.3019, 0.2721, 0.6424], ["O", 0.9004, 0.0981, 0.8865], ["Hf", 0.0784, 0.8553, 0.6312]]}, "definitions": "The barrier for holes is the channel's valence edge less the insulator's, and that for electrons is the insulator's conduction edge less the channel's. By our own rule, the glass's valence edge passes over one filled level for every 20 anions, which in oxides usually puts it 0.2 to 0.7 eV under the highest, and with nitrogen can put it further. Its conduction edge passes over up to as many empty levels that are spread over fewer than ten atoms.", "notes_on_the_results": {"caveats": ["The channel has next to no gap in this calculation, and any that the real one has would lower the barrier for electrons."]}, "run_times": ["r²SCAN and HSE06 on the channel's crystal in our DFT code (8 atoms): 59 s on 16 vCPUs (AMD EPYC).", "melt, quench and vibrations of the glass with PET-MAD, 6 runs (106 atoms): 2,211 to 2,326 s each on 4 vCPUs (AMD EPYC).", "r²SCAN relaxation of the glass in our DFT code, 6 runs (106 atoms): 157 to 809 s each on 16 vCPUs (AMD EPYC, Intel Xeon).", "levels of the glass in our DFT code, once with HSE06 and twice with dielectric-dependent PBE0, 6 runs (106 atoms): 526 to 819 s each on 16 vCPUs (AMD EPYC, Intel Xeon).", "melt and quench of the insulator on the channel with PET-MAD, 10 runs (277 atoms): 789 to 1,779 s each on 16 vCPUs (AMD EPYC, Intel Xeon).", "r²SCAN relaxation of the stack in our DFT code, 10 runs (277 atoms): 700 to 1,486 s each on 16 vCPUs (AMD EPYC, Intel Xeon)."]}